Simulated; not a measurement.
{"formula": "C2H5FeN2O2S", "space_group": "P2_1/c", "property": "refractive index and optical absorption", "method": {"name": "r²SCAN+rVV10 by independent particles, moved to HSE06's gap, without excitons, local fields, phonons or spin–orbit coupling", "program": "dft", "known_error": "We have no test on magnets, and in our tests on 54 other crystals with direct gaps over 1.2 eV, it missed the refractive index measured below the gap by 3% on average."}, "notes": ["In a magnet one shift for all transitions is crude, and those within an ion's own shell, which colour many such crystals, are missing.", "The onsets share the error of HSE06's gap. In our tests on 44 magnetic insulators of 3d metals, HSE06 missed the measured gap, mostly an edge of absorption, by 0.7 eV on average, and was usually too wide.", "Coordinates of k are in the reciprocal axes of the conventional cell.", "The remaining notes are on the crystal's structure and ground state.", "Without a U, the gap in r²SCAN+rVV10 of a compound with moments on an open d shell can be several times too narrow.", "r²SCAN+rVV10 can choose the wrong magnetic order, or give one to a crystal that really has none."], "structure": {"cell": {"a": 6.766, "b": 12.297, "c": 7.633, "beta": 114.05}, "sites": [["Fe", "4e", 0.0526, 0.0329, 0.3569], ["C", "4e", 0.403, 0.6291, 0.1627], ["C", "4e", 0.4742, 0.1689, 0.1337], ["O", "4e", 0.0727, 0.2438, 0.2304], ["O", "4e", 0.1774, 0.6035, 0.6266], ["N", "4e", 0.0586, 0.162, 0.302], ["N", "4e", 0.1196, 0.5542, 0.7277], ["H", "4e", 0.2756, 0.6852, 0.0773], ["H", "4e", 0.3387, 0.1155, 0.053], ["H", "4e", 0.4207, 0.6731, 0.4431], ["H", "4e", 0.4104, 0.2502, 0.1368], ["H", "4e", 0.5108, 0.6159, 0.0902], ["S", "4e", 0.2772, 0.0037, 0.6605]], "relaxed_in": "r²SCAN+rVV10", "starting_structure": "a measured one from the Crystallography Open Database"}, "values": {"refractive_index_at_long_wavelengths": 2.09, "electronic_permittivity": 4.35, "refractive_index_at_589_nm": 2.21, "refractive_index_at_589_nm_by_polarisation": {"at 42° from a": 1.8, "at 18° from c": 2.38, "along b": 2.41}, "birefringence_at_long_wavelengths": 0.518, "birefringence_at_589_nm": 0.613, "abbe_number": 10, "onset_of_direct_absorption_at_1_per_μm_eV": 3.41, "onset_above_band_gap_eV": 0.02, "onset_of_direct_absorption_at_10_per_μm_eV": 3.77, "direct_absorption_at_589_nm_per_μm": 0, "efficiency_of_an_ideal_solar_cell_0.5_μm_thick_by_direct_absorption_percent": 1.6}, "ground_state": {"method": "r²SCAN+rVV10", "program": "dft", "energy_above_hull_meV_per_atom": 447, "magnetic_order": "antiferromagnetic"}, "notes_on_the_results": {"notes": ["Every transition is moved up by 1.45 eV, which makes the least direct gap 3.41 eV, as in HSE06. The band gap in HSE06 is 3.39 eV, and without phonons nothing is absorbed between the two.", "The transition across r²SCAN+rVV10's least direct gap, at a point near k = (0.02, 0, −0.27), is weak: its Kane energy 2|p|²/m is 0.04 eV, as a mean over polarisations. That is summed over the 2 transitions within about 0.03 eV of the lowest. The first transition at that point whose mean Kane energy is 1 eV or more lies 0.78 eV higher.", "Some polarisation reaches 1 per μm at 3.41 eV, and at 3.69 eV all of them do, a spread of 0.28 eV. The first polarisation lies nearly perpendicular to the bc plane and the last along b, 90° apart.", "Up to 10 eV, the mean ε₂, smoothed by 0.1 eV, has 5 peaks, of which the lowest in energy and the most prominent are 7.6 at 3.9 eV, 7.1 at 4.3 eV, 6.2 at 5.7 eV and 1.9 at 8.1 eV.", "The remaining notes are on the crystal's structure and ground state.", "Its volume ends 5% smaller than in the measured structure from which it began. The calculation leaves out thermal and zero-point expansion."]}, "run_times": {"this_property": ["HSE06 single point with band energies (52 atoms, 18 k-points, bands at 8 k-points, spin-polarised): 2.4 min on 32 vCPUs (Intel Xeon).", "r²SCAN+rVV10 single point with independent-particle optics (52 atoms, 81 k-points, 268 bands, k·p interpolation between the k-points, spin-polarised): 4.0 min on 16 vCPUs (AMD EPYC).", "r²SCAN+rVV10 single point with independent-particle optics (52 atoms, 81 k-points, 1 k-point for the optics, 89 empty bands, spin-polarised): 2.8 min on 16 vCPUs (AMD EPYC).", "Together these used 3.1 vCPU-hours."]}}